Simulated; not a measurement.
{"formula": "Co2Pd2Pt", "space_group": "Immm", "property": "orbital make-up of the electronic states", "method": {"name": "r²SCAN, with Löwdin's projections of the states", "program": "our DFT code", "known_error": "In our tests on 61 crystals, our DFT code and VASP agreed within 0.05 eV on a centre and 1 point on a share nine times in ten, but another choice of orbitals often changes a share by 10 to 60% of itself, and typically moves a centre by 0.1 eV, or by 0.3 for an early metal's d and 0.7 for a metal's p."}, "notes": ["Our DFT code projects the states on free atoms' orbitals, made orthogonal by Löwdin's method, and our own script averages over energy, so counts and shares are approximate.", "A shell's centre is the mean energy of the middle 80% of its filled states, over all its element's atoms, and its marks are the means around their 10% and 90% points. Its count includes its share of the bonds, so a formally empty shell has one too.", "Energies are from the Fermi level, and states are counted down to −12 eV. A shell may have gaps between its marks, so its centre is a mean and needn't be a level. Weight in a distant band can pull a mark far out, and the centre too.", "Densities of states are of both spins, and are converged to about 5%, except beside narrow peaks and in dips. Those at the Fermi level are averaged over about 0.1 eV, so beside a steep edge they take in its tail.", "The rest of the states lies in shells that aren't named, such as most elements' outer s, or in no orbital, as between the atoms. Most metals' empty p shells aren't projected on, so their neighbours' counts and shares take in part of that weight.", "These states are calculated without spin–orbit coupling, which would split Pt 5d.", "The remaining notes are on the crystal's structure and ground state.", "r²SCAN puts the magnetic metals Cr, Fe and Co too low in energy beside many of their compounds, so one that has been made can seem unstable, most of all where that element is among its competing phases.", "r²SCAN can give a metal moments that are too large, or that the real one lacks, and can choose the wrong order."], "structure": {"cell": {"a": 2.691, "b": 3.756, "c": 13.517}, "sites": [["Co", "4i", 0, 0, 0.4035], ["Pd", "4i", 0, 0, 0.1965], ["Pt", "2a", 0, 0, 0]], "relaxed_in": "r²SCAN", "starting_structure": "a calculated one from the Alexandria database"}, "values": {"filled_shells": {"Co 3d": {"electrons_per_atom": 7.6, "centre_eV": -2.79, "lower_mark_eV": -5.0, "upper_mark_eV": -0.7}, "Pd 4d": {"electrons_per_atom": 9.3, "centre_eV": -3.11, "lower_mark_eV": -5.2, "upper_mark_eV": -1.1}, "Pt 5d": {"electrons_per_atom": 9.0, "centre_eV": -3.75, "lower_mark_eV": -5.9, "upper_mark_eV": -1.2}}, "states_at_the_fermi_level_per_eV_per_atom": 0.67, "mean_states_per_eV_per_atom_in_ranges_from_the_fermi_level": {"−1.5 to 0 eV": 1.22, "−0.3 to 0 eV": 0.7, "0 to 0.3 eV": 0.81, "0 to 1.5 eV": 0.84}, "shares_at_the_fermi_level_percent": {"Co 3d": 57, "Pd 4d": 21, "Pt 5d": 8, "the rest": 15}, "states_at_the_fermi_level_per_eV_per_atom_of_its_element": {"Co 3d": 0.95, "Pd 4d": 0.35, "Pt 5d": 0.26}}, "ground_state": {"method": "r²SCAN", "program": "our DFT code", "energy_above_hull_meV_per_atom": 38, "magnetic_order": "ferromagnetic"}, "notes_on_the_results": {"notes": ["Within 1.5 eV of the Fermi level the density of states, per eV and atom and averaged over about 0.1 eV, is highest (1.75) at −1.25 eV. Within 1.5 eV of the Fermi level it is lowest (0.36) at the upper end of that range."]}, "run_times": {"this_property": ["Our DFT code, r²SCAN single point with density of states (5 atoms, 13×13×13 k-mesh, 25×25×25 k-mesh for the density of states, spin-polarised): 94 s on 16 vCPUs (AMD EPYC)."]}}